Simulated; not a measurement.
{"formula": "K2Mg2Nb4O13", "space_group": "C2/m", "property": "orbital make-up of the electronic states", "method": {"name": "r²SCAN, with Löwdin's projections of the states", "program": "our DFT code", "known_error": "In our tests on 61 crystals, our DFT code and VASP agreed within 0.05 eV on a centre and 1 point on a share nine times in ten, but another choice of orbitals often changes a share by 10 to 60% of itself, and typically moves a centre by 0.1 eV, or by 0.3 for an early metal's d and 0.7 for a metal's p."}, "notes": ["Our DFT code projects the states on free atoms' orbitals, made orthogonal by Löwdin's method, and our own script averages over energy, so counts and shares are approximate.", "A shell's centre is the mean energy of the middle 80% of its filled states, over all its element's atoms, and its marks are the means around their 10% and 90% points. Its count includes its share of the bonds, so a formally empty shell has one too.", "What a shell has below the lowest energy that is counted, as in the 2s bands of N, O and F, is left out, so its count can be short.", "Energies are from the valence-band top, and states are counted down to −12 eV, or −17 for K 3p. A shell may have gaps between its marks, so its centre is a mean and needn't be a level. Weight in a distant band can pull a mark far out, and the centre too.", "The shares of the highest filled and the lowest empty state are means over any states that are degenerate with them. Those within 0.3 eV can differ, since a flatter band nearby can outweigh that state.", "The rest of the states lies in shells that aren't named, such as most elements' outer s, or in no orbital, as between the atoms. Most metals' empty p shells aren't projected on, so their neighbours' counts and shares take in part of that weight.", "The remaining notes are on the crystal's structure and ground state.", "In a wide-gap oxide of Ti, V, Nb, Ta, Mo or W, the gap in r²SCAN is typically 0 to 15% below the measured edge of absorption, by our tests."], "values": {"filled_shells": {"K 3p": {"electrons_per_atom": 6.0, "centre_eV": -10.96, "lower_mark_eV": -11.0, "upper_mark_eV": -10.9}, "Nb 4d": {"electrons_per_atom": 2.6, "centre_eV": -3.2, "lower_mark_eV": -4.6, "upper_mark_eV": -1.5}, "O 2p": {"electrons_per_atom": 5.0, "centre_eV": -1.87, "lower_mark_eV": -4.1, "upper_mark_eV": -0.4}}, "shares_within_0.3_eV_of_the_valence_band_top_percent": {"O 2p": 97, "Nb 4d": 1, "the rest": 2}, "shares_within_0.3_eV_of_the_conduction_band_bottom_percent": {"Nb 4d": 86, "O 2p": 12, "the rest": 2}, "shares_of_the_highest_filled_state_percent": {"O 2p": 98, "the rest": 1}, "shares_of_the_lowest_empty_state_percent": {"Nb 4d": 87, "O 2p": 11, "the rest": 2}}, "structure": {"cell": {"a": 15.878, "b": 3.893, "c": 9.477, "beta": 99.41}, "sites": [["K", "4i", 0.4466, 0, 0.2468], ["Mg", "4i", 0.2374, 0, 0.7645], ["Nb", "4i", 0.1211, 0, 0.0808], ["Nb", "4i", 0.1632, 0, 0.4314], ["O", "2a", 0, 0, 0], ["O", "4i", 0.0671, 0, 0.2997], ["O", "4i", 0.1312, 0, 0.6069], ["O", "4i", 0.1652, 0, 0.9179], ["O", "4i", 0.2268, 0, 0.2406], ["O", "4i", 0.2994, 0, 0.5673], ["O", "4i", 0.3702, 0, 0.887]], "relaxed_in": "r²SCAN", "starting_structure": "a calculated one from the Open Quantum Materials Database"}, "ground_state": {"method": "r²SCAN", "program": "our DFT code", "energy_above_hull_meV_per_atom": 12, "magnetic_order": "none"}, "notes_on_the_results": {"notes": ["The highest energy at which K 3p holds most of the states is −10.80 eV, and the next band begins 5.90 eV above that."]}, "run_times": {"this_property": ["Our DFT code, r²SCAN single point with density of states (21 atoms, 147 k-points, 1,350-point k-mesh for the density of states): 53 s on 16 vCPUs (AMD EPYC)."]}}